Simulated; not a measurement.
{"formula": "BaSnF6", "space_group": "R-3", "property": "point defect", "of": {"defect": "interstitial H"}, "method": {"name": "HSE06 supercell at one k-point, with the atoms held where r²SCAN left them after a search in PBEsol, and corrected for its size", "program": "VASP 6.6.1, with our DFT code for the band gap and the permittivities, and pydefect 0.10.1 for the correction", "known_error": "Hydrogen's levels were 0.09 eV from measured ones on average in eight semiconductors, though in wide gaps it came out deep where a shallow state is also seen."}, "notes": ["Charges from +1 to −1 were calculated, in a supercell of 64 atoms whose images lie 9.9 Å apart. There, at one mean-value k-point, away from Γ, VASP relaxed ten defect structures with PBEsol, and then, with r²SCAN, the best at each charge that the defect held. A relaxation stops, often at its first step in the second functional, once it is predicted to gain under 4 meV more in the first or 8 meV in the second, and that gain is counted. One that runs out of steps may have up to 50 meV left. The size correction (after Kumagai and Oba) uses a static permittivity of 8.5 to 8.6 by axis.", "VASP then ran HSE06 on three of the defect's structures and on the perfect cell, with the atoms held. Those are the states that were stable in r²SCAN or might become so, and the hybrid hasn't tested any other charge. The valence-band top is the perfect cell's highest level, moved by r²SCAN's step from its k-point to the true top, and the gap of 7.8 eV is HSE06's by our DFT code. These values leave out spin–orbit coupling, which hardly changes the ground state's gap.", "Only its likeliest places were calculated, so a lower one may have been missed. Only the nearest neighbours are listed, so longer bonds may be left out.", "The remaining notes are on the crystal's structure and ground state.", "The gap of a halide in r²SCAN is typically 25 to 35% too narrow, by our tests."], "caution": "Some of these results are doubtful; see the notes after them.", "values": {"host_band_gap_eV": 7.85, "stable_charges": [1, -1], "transition_levels": [{"charges": "+1/-1", "above_valence_band_eV": 6.21, "below_conduction_band_eV": 1.64}]}, "structure": {"cell": {"a": 7.407, "c": 7.383}, "sites": [["Ba", "3a", 0, 0, 0], ["Sn", "3b", 0, 0, 0.5], ["F", "18f", 0.0669, 0.2346, 0.6657]], "relaxed_in": "r²SCAN", "starting_structure": "a calculated one from the Materials Project"}, "ground_state": {"method": "r²SCAN", "program": "our DFT code", "energy_above_hull_meV_per_atom": 0, "magnetic_order": "none"}, "notes_on_the_results": {"notes": ["As the Fermi level rises through the gap, the defect's charge goes from +1 to −1. (+1/−1) lies 6.21 eV above the valence-band top and 1.64 eV below the conduction-band bottom. It takes more than one electron at once (negative U), and there the charge 0 lies 0.45 eV higher.", "Counting from the valence-band top, the study from r²SCAN's energies, in the same gap, has (+1/−1) at 6.13 eV.", "At a charge of +1, it has 2 F at 1.11 to 1.16 Å. At a charge of −1, it has 1 Sn at 1.70 Å, and 2 F atoms have moved 0.6 to 0.7 Å away from it.", "HSE06 often makes so wide a gap too narrow, by a few tenths of an eV or, in the widest, by over 2 eV, so levels may lie further from one edge or both than is given, and one just inside the true gap may be missed."]}, "run_times": {"this_property": ["Our DFT code, r²SCAN single point (8 atoms, 81 k-points): 6 s on 4 vCPUs (AMD EPYC).", "Our DFT code, HSE06 single point (8 atoms, 54 k-points): 15 s on 16 vCPUs (AMD EPYC).", "Our DFT code, r²SCAN single point with band energies (8 atoms, 160 k-points, bands at 4 k-points): 7 s on 4 vCPUs (AMD EPYC).", "Our DFT code, r²SCAN DFPT Γ-point phonons, permittivity and Born charges with their ground state (8 atoms, 81 k-points, further k-points of its own for the field's response): 13 s on 16 vCPUs (AMD EPYC).", "pydefect, finite-size charge corrections, 12 runs: 2 to 4 s each on 4 vCPUs (Intel Xeon), summing to 36 s.", "Its runs, timed or not, include those on the perfect crystal, and the semilocal search for the defect's structures."]}}